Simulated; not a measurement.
{"formula": "In2Si2O7", "space_group": "Fd-3m", "property": "Raman spectrum", "method": {"name": "harmonic modes at Γ, from force constants, Born charges and Raman tensors by perturbation theory in r²SCAN, with Placzek's formula for a powder's areas at 532 nm and 300 K, off resonance", "program": "The DFT code, with our own scripts for the modes, their symmetries and their areas", "known_error": "In our tests on 40 insulators, half of 110 measured Raman lines were met within 1.4%, and nine in ten within 7%; the line of largest area was the one that is measured strongest in 8 of 10 crystals (whose spectra we took from memory), and no efficiency was set against a measured one."}, "notes": ["Strongest means of largest area. Widths aren't calculated, and a narrow line may stand taller.", "Only a few kinds of bond are examined in naming a mode's motion, so it may also stretch others.", "The remaining notes are on the crystal's structure and ground state.", "A real form can lie above another if it is made at high pressure or temperature. DFT can also misrank two forms, as r²SCAN puts rutile above anatase, and hcp Co above bcc.", "The gap in r²SCAN is typically 20 to 30% too narrow, by our tests."], "caution": "The crystal's structure or ground state is in some doubt; see the notes after the results.", "structure": {"origin_choice": 2, "cell": {"a": 9.432}, "sites": [["In", "16c", 0, 0, 0], ["Si", "16d", 0.5, 0.5, 0.5], ["O", "8a", 0.125, 0.125, 0.125], ["O", "48f", 0.4289, 0.125, 0.125]], "relaxed_in": "r²SCAN", "starting_structure": "a measured one from the Crystallography Open Database"}, "values": {"lines_allowed_by_symmetry": 6, "strongest_line_cm-1": 638, "strongest_line_percent_of_area": 56, "strongest_line_efficiency_1e-9_per_cm_per_sr": 50, "total_efficiency_1e-9_per_cm_per_sr": 88, "lines": [{"frequency_cm-1": 352, "symmetry": "T2g", "area_percent_of_strongest": 30, "kinetic_energy_and_motion": "O 100%"}, {"frequency_cm-1": 383, "symmetry": "Eg", "area_percent_of_strongest": "<1", "kinetic_energy_and_motion": "O 100%"}, {"frequency_cm-1": 526, "symmetry": "T2g", "area_percent_of_strongest": 16, "kinetic_energy_and_motion": "O 100%"}, {"frequency_cm-1": 633, "symmetry": "T2g", "area_percent_of_strongest": 32, "kinetic_energy_and_motion": "O 100%"}, {"frequency_cm-1": 638, "symmetry": "A1g", "area_percent_of_strongest": 100, "kinetic_energy_and_motion": "O 100%"}, {"frequency_cm-1": 844, "symmetry": "T2g", "area_percent_of_strongest": "<1", "kinetic_energy_and_motion": "O 100%; stretches Si–O"}], "optical_modes_by_where_symmetry_allows_them": {"Raman": "A1g + Eg + 4T2g", "infrared": "7T1u", "neither Raman nor infrared": "3A2u + 3Eu + 2T1g + 4T2u"}, "mean_electronic_permittivity": 3.89}, "ground_state": {"method": "r²SCAN", "program": "dft", "energy_above_hull_meV_per_atom": 113, "magnetic_order": "none"}, "notes_on_the_results": {"notes": ["In the vibration at 638 cm⁻¹, with the largest move of an atom taken as 0.1 Å, the first-order changes of length include +0.04 Å for Si–O (1.80 Å long) and −0.07 to 0.00 Å for In–O (2.04 to 2.37 Å long, and changing most at 2.37).", "For the three strongest lines, the sites with at least 15% of the kinetic energy are: O2 (100%) in the A1g line at 638 cm⁻¹; O2 (55%) and O1 (45%) in the T2g line at 633 cm⁻¹; O2 (99%) in the T2g line at 352 cm⁻¹. An element's sites are numbered in the structure's order.", "A separate calculation of its harmonic spectrum, by frozen waves, found no imaginary mode at its own wavevectors.", "The remaining notes are on the crystal's structure and ground state.", "The crystal lies 113 meV per atom above another structure of this formula, a measured one (COD 8101227) in space group C2/m."]}, "run_times": {"this_property": ["r²SCAN DFPT Γ-point phonons, permittivity and Born charges with their ground state (22 atoms, 4×4×4 k-mesh, further k-points of its own for the field's response): 39 s on 16 vCPUs (AMD EPYC).", "r²SCAN DFPT Raman tensors and χ⁽²⁾ with their ground state (22 atoms, 3×3×3 k-mesh, 4×4×4 k-mesh for the density and further k-points of its own for the field's response): 54 s on 16 vCPUs (AMD EPYC).", "Together these used 25 vCPU-minutes."]}}